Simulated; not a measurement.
{"material": "amorphous Al₀.₇Si₀.₃O₀.₃₇N₀.₈₆ on GaN", "family": "amorphous insulators on GaN and silicon carbide", "design": {"channel": "GaN", "host": "Al", "guest": "Si", "share": 0.3, "nitrogen": 0.7}, "what": "one periodic stack of amorphous Al₀.₇Si₀.₃O₀.₃₇N₀.₈₆ and GaN(0001), with two interfaces", "formula": "Al45Ga120H18N179O26Si19", "method": "Quenched from the melt with the learned potential PET-MAD, and partly relaxed in r²SCAN with the channel's inner planes held. The barriers use this stack's line-up, HSE06 edges for the channel, and dielectric-dependent PBE0 edges for the vibrating glass. The channel is two mirrored halves, whose backs are capped with hydrogen and face each other across a gap.", "check_against_measurements": {"summary": "Barriers for holes were compared with 18 photoemission values from three groups, mostly of simple oxides on GaN. A change of insulator within one group's values was 0.63 eV off, against 1.03 eV for predicting no change, but among the metal oxides alone it was hardly better than predicting no change. Barriers for electrons failed the same check (1.6 eV off, no better than no change), and oxynitrides, the interface's own dipole and the other properties are unchecked.", "properties": {"barrier for holes": {"bar": "missed, with an error in a change of 0.63 eV, where 0.5 was allowed and predicting no change gives 1.03", "least_change_taken_as_resolved": "0.65 eV"}}, "failed": {"barrier for electrons": "an error in a change of 1.63 eV, against a bar of 0.50 and 1.60 for predicting no change"}}, "known_limit": "Against 12 measured cases on GaN and SiC, ten of this method's conduction edges were within about 0.8 eV, as often high as low. MgO's was about 3 eV too low, and that of an oxide of Al and Ti 1.5 eV too high. So a change in the barrier for electrons between insulators was no better than predicting none.", "caveats": ["By our own rule, a cell is partly crystallised if its cations' strongest Bragg peak is over half a perfect crystal's. Glassy ones have 0.15 to 0.4 of it, and some lie between.", "The hybrid's gaps of these glasses can miss those of real films by about 2 eV either way. Silica's is 9.9 eV against a measured 8.9 (Afanas'ev and Stesmans, 2000), and MgO's barriers on GaN are 2.3 eV for holes and 0.1 for electrons, against a measured 1.2 and 2.8 (Supardan and colleagues, 2019)."], "quench_ps": 13.8, "partly_crystallised": false, "strongest_bragg_peak_of_the_cations": 0.242, "barriers_ev": {"electrons": 1.253, "holes": 0.398}, "r2scan_gap_at_one_k_point_ev": 1.569, "largest_force_left_ev_angstrom": 0.054, "structure_from_learned_potential": {"lattice_angstrom": [[9.567, 5.524, 0.0], [-9.567, 5.524, 0.0], [0.0, 0.0, 47.269]], "sites_fractional": [["Ga", 0.0092, 0.4992, 0.5954], ["Ga", 0.1754, 0.8363, 0.5965], ["Ga", 0.9965, 0.9966, 0.5959], ["Ga", 0.1626, 0.3284, 0.5941], ["Ga", 0.3388, 0.6709, 0.594], ["Ga", 0.3275, 0.1598, 0.5941], ["Ga", 0.4984, 0.5016, 0.5923], ["Ga", 0.6722, 0.8349, 0.5943], ["Ga", 0.5055, 0.0084, 0.593], ["Ga", 0.6652, 0.3375, 0.5906], ["Ga", 0.8438, 0.6726, 0.5926], ["Ga", 0.8347, 0.1712, 0.594], ["N", 0.1714, 0.67, 0.5802], ["N", 0.3369, 0.0021, 0.5797], ["N", 0.1639, 0.163, 0.5809], ["N", 0.3306, 0.4976, 0.581], ["N", 0.5074, 0.84, 0.5802], ["N", 0.4928, 0.3318, 0.5796], ["N", 0.669, 0.6663, 0.5796], ["N", 0.8345, 0.0024, 0.5804], ["N", 0.6685, 0.1722, 0.5789], ["N", 0.84, 0.5024, 0.5805], ["N", 0.0084, 0.837, 0.5806], ["N", 0.0028, 0.3324, 0.5789], ["Ga", 0.1669, 0.6674, 0.5394], ["Ga", 0.3332, 0.9996, 0.5387], ["Ga", 0.1658, 0.1659, 0.5392], ["Ga", 0.332, 0.4995, 0.5389], ["Ga", 0.5012, 0.8344, 0.5389], ["Ga", 0.498, 0.3325, 0.5382], ["Ga", 0.6671, 0.6671, 0.5384], ["Ga", 0.8338, 0.0006, 0.5392], ["Ga", 0.6671, 0.1666, 0.5381], ["Ga", 0.8356, 0.5009, 0.5388], ["Ga", 0.0024, 0.8347, 0.5392], ["Ga", 0.0003, 0.3335, 0.5385], ["N", 0.0, 0.5, 0.5251], ["N", 0.1667, 0.8333, 0.5251], ["N", 0.0, 0.0, 0.5251], ["N", 0.1667, 0.3333, 0.5251], ["N", 0.3333, 0.6667, 0.5251], ["N", 0.3333, 0.1667, 0.5251], ["N", 0.5, 0.5, 0.5251], ["N", 0.6667, 0.8333, 0.5251], ["N", 0.5, 0.0, 0.5251], ["N", 0.6667, 0.3333, 0.5251], ["N", 0.8333, 0.6667, 0.5251], ["N", 0.8333, 0.1667, 0.5251], ["Ga", 0.0, 0.5, 0.4837], ["Ga", 0.1667, 0.8333, 0.4837], ["Ga", 0.0, 0.0, 0.4837], ["Ga", 0.1667, 0.3333, 0.4837], ["Ga", 0.3333, 0.6667, 0.4837], ["Ga", 0.3333, 0.1667, 0.4837], ["Ga", 0.5, 0.5, 0.4837], ["Ga", 0.6667, 0.8333, 0.4837], ["Ga", 0.5, 0.0, 0.4837], ["Ga", 0.6667, 0.3333, 0.4837], ["Ga", 0.8333, 0.6667, 0.4837], ["Ga", 0.8333, 0.1667, 0.4837], ["N", 0.1667, 0.6667, 0.4701], ["N", 0.3333, 1.0, 0.4701], ["N", 0.1667, 0.1667, 0.4701], ["N", 0.3333, 0.5, 0.4701], ["N", 0.5, 0.8333, 0.4701], ["N", 0.5, 0.3333, 0.4701], ["N", 0.6667, 0.6667, 0.4701], ["N", 0.8333, 1.0, 0.4701], ["N", 0.6667, 0.1667, 0.4701], ["N", 0.8333, 0.5, 0.4701], ["N", 0.0, 0.8333, 0.4701], ["N", 1.0, 0.3333, 0.4701], ["Ga", 0.1667, 0.6667, 0.4287], ["Ga", 0.3333, 1.0, 0.4287], ["Ga", 0.1667, 0.1667, 0.4287], ["Ga", 0.3333, 0.5, 0.4287], ["Ga", 0.5, 0.8333, 0.4287], ["Ga", 0.5, 0.3333, 0.4287], ["Ga", 0.6667, 0.6667, 0.4287], ["Ga", 0.8333, 1.0, 0.4287], ["Ga", 0.6667, 0.1667, 0.4287], ["Ga", 0.8333, 0.5, 0.4287], ["Ga", 0.0, 0.8333, 0.4287], ["Ga", 1.0, 0.3333, 0.4287], ["N", 0.0, 0.5, 0.4152], ["N", 0.1667, 0.8333, 0.4152], ["N", 0.0, 0.0, 0.4152], ["N", 0.1667, 0.3333, 0.4152], ["N", 0.3333, 0.6667, 0.4152], ["N", 0.3333, 0.1667, 0.4152], ["N", 0.5, 0.5, 0.4152], ["N", 0.6667, 0.8333, 0.4152], ["N", 0.5, 0.0, 0.4152], ["N", 0.6667, 0.3333, 0.4152], ["N", 0.8333, 0.6667, 0.4152], ["N", 0.8333, 0.1667, 0.4152], ["Ga", 0.0, 0.5, 0.3738], ["Ga", 0.1667, 0.8333, 0.3738], ["Ga", 0.0, 0.0, 0.3738], ["Ga", 0.1667, 0.3333, 0.3738], ["Ga", 0.3333, 0.6667, 0.3738], ["Ga", 0.3333, 0.1667, 0.3738], ["Ga", 0.5, 0.5, 0.3738], ["Ga", 0.6667, 0.8333, 0.3738], ["Ga", 0.5, 0.0, 0.3738], ["Ga", 0.6667, 0.3333, 0.3738], ["Ga", 0.8333, 0.6667, 0.3738], ["Ga", 0.8333, 0.1667, 0.3738], ["N", 0.1667, 0.6667, 0.3603], ["N", 0.3333, 1.0, 0.3603], ["N", 0.1667, 0.1667, 0.3603], ["N", 0.3333, 0.5, 0.3603], ["N", 0.5, 0.8333, 0.3603], ["N", 0.5, 0.3333, 0.3603], ["N", 0.6667, 0.6667, 0.3603], ["N", 0.8333, 1.0, 0.3603], ["N", 0.6667, 0.1667, 0.3603], ["N", 0.8333, 0.5, 0.3603], ["N", 0.0, 0.8333, 0.3603], ["N", 1.0, 0.3333, 0.3603], ["H", 0.3333, 1.0, 0.3387], ["H", 0.1667, 0.1667, 0.3387], ["H", 0.3333, 0.5, 0.3387], ["H", 0.5, 0.8333, 0.3387], ["H", 0.6667, 0.6667, 0.3387], ["H", 0.6667, 0.1667, 0.3387], ["H", 0.8333, 0.5, 0.3387], ["H", 0.0, 0.8333, 0.3387], ["H", 1.0, 0.3333, 0.3387], ["Ga", 0.0032, 0.499, 0.9995], ["Ga", 0.1672, 0.8342, 0.0023], ["Ga", 0.0089, 0.0031, 0.9979], ["Ga", 0.1724, 0.3376, 0.001], ["Ga", 0.3382, 0.6763, 0.0013], ["Ga", 0.342, 0.1713, 0.0019], ["Ga", 0.505, 0.5135, 0.9989], ["Ga", 0.6718, 0.8436, 0.0014], ["Ga", 0.506, 0.008, 0.9987], ["Ga", 0.6739, 0.3426, 0.0005], ["Ga", 0.8393, 0.6783, 0.9997], ["Ga", 0.8419, 0.1723, 0.0002], ["N", 0.1658, 0.6664, 0.0146], ["N", 0.337, 0.002, 0.0137], ["N", 0.1732, 0.1704, 0.0134], ["N", 0.3373, 0.5063, 0.0131], ["N", 0.5056, 0.8426, 0.0147], ["N", 0.5062, 0.3446, 0.0127], ["N", 0.6693, 0.6731, 0.0142], ["N", 0.8437, 0.0064, 0.0133], ["N", 0.6743, 0.1742, 0.0131], ["N", 0.8403, 0.5089, 0.0126], ["N", 0.0055, 0.8408, 0.0147], ["N", 0.0058, 0.3368, 0.0143], ["Ga", 0.1662, 0.666, 0.0554], ["Ga", 0.3342, 0.9997, 0.0551], ["Ga", 0.1665, 0.1662, 0.0548], ["Ga", 0.3343, 0.501, 0.0548], ["Ga", 0.5009, 0.8348, 0.0553], ["Ga", 0.5013, 0.3357, 0.0548], ["Ga", 0.6669, 0.6673, 0.055], ["Ga", 0.8353, 0.0008, 0.0547], ["Ga", 0.6676, 0.167, 0.0546], ["Ga", 0.8349, 0.5018, 0.0545], ["Ga", 0.0003, 0.8345, 0.0553], ["Ga", 0.0005, 0.3339, 0.0553], ["N", 0.0, 0.5, 0.0685], ["N", 0.1667, 0.8333, 0.0685], ["N", 0.0, 0.0, 0.0685], ["N", 0.1667, 0.3333, 0.0685], ["N", 0.3333, 0.6667, 0.0685], ["N", 0.3333, 0.1667, 0.0685], ["N", 0.5, 0.5, 0.0685], ["N", 0.6667, 0.8333, 0.0685], ["N", 0.5, 0.0, 0.0685], ["N", 0.6667, 0.3333, 0.0685], ["N", 0.8333, 0.6667, 0.0685], ["N", 0.8333, 0.1667, 0.0685], ["Ga", 0.0, 0.5, 0.1099], ["Ga", 0.1667, 0.8333, 0.1099], ["Ga", 0.0, 0.0, 0.1099], ["Ga", 0.1667, 0.3333, 0.1099], ["Ga", 0.3333, 0.6667, 0.1099], ["Ga", 0.3333, 0.1667, 0.1099], ["Ga", 0.5, 0.5, 0.1099], ["Ga", 0.6667, 0.8333, 0.1099], ["Ga", 0.5, 0.0, 0.1099], ["Ga", 0.6667, 0.3333, 0.1099], ["Ga", 0.8333, 0.6667, 0.1099], ["Ga", 0.8333, 0.1667, 0.1099], ["N", 0.1667, 0.6667, 0.1234], ["N", 0.3333, 1.0, 0.1234], ["N", 0.1667, 0.1667, 0.1234], ["N", 0.3333, 0.5, 0.1234], ["N", 0.5, 0.8333, 0.1234], ["N", 0.5, 0.3333, 0.1234], ["N", 0.6667, 0.6667, 0.1234], ["N", 0.8333, 1.0, 0.1234], ["N", 0.6667, 0.1667, 0.1234], ["N", 0.8333, 0.5, 0.1234], ["N", 0.0, 0.8333, 0.1234], ["N", 1.0, 0.3333, 0.1234], ["Ga", 0.1667, 0.6667, 0.1648], ["Ga", 0.3333, 1.0, 0.1648], ["Ga", 0.1667, 0.1667, 0.1648], ["Ga", 0.3333, 0.5, 0.1648], ["Ga", 0.5, 0.8333, 0.1648], ["Ga", 0.5, 0.3333, 0.1648], ["Ga", 0.6667, 0.6667, 0.1648], ["Ga", 0.8333, 1.0, 0.1648], ["Ga", 0.6667, 0.1667, 0.1648], ["Ga", 0.8333, 0.5, 0.1648], ["Ga", 0.0, 0.8333, 0.1648], ["Ga", 1.0, 0.3333, 0.1648], ["N", 0.0, 0.5, 0.1784], ["N", 0.1667, 0.8333, 0.1784], ["N", 0.0, 0.0, 0.1784], ["N", 0.1667, 0.3333, 0.1784], ["N", 0.3333, 0.6667, 0.1784], ["N", 0.3333, 0.1667, 0.1784], ["N", 0.5, 0.5, 0.1784], ["N", 0.6667, 0.8333, 0.1784], ["N", 0.5, 0.0, 0.1784], ["N", 0.6667, 0.3333, 0.1784], ["N", 0.8333, 0.6667, 0.1784], ["N", 0.8333, 0.1667, 0.1784], ["Ga", 0.0, 0.5, 0.2198], ["Ga", 0.1667, 0.8333, 0.2198], ["Ga", 0.0, 0.0, 0.2198], ["Ga", 0.1667, 0.3333, 0.2198], ["Ga", 0.3333, 0.6667, 0.2198], ["Ga", 0.3333, 0.1667, 0.2198], ["Ga", 0.5, 0.5, 0.2198], ["Ga", 0.6667, 0.8333, 0.2198], ["Ga", 0.5, 0.0, 0.2198], ["Ga", 0.6667, 0.3333, 0.2198], ["Ga", 0.8333, 0.6667, 0.2198], ["Ga", 0.8333, 0.1667, 0.2198], ["N", 0.1667, 0.6667, 0.2333], ["N", 0.3333, 1.0, 0.2333], ["N", 0.1667, 0.1667, 0.2333], ["N", 0.3333, 0.5, 0.2333], ["N", 0.5, 0.8333, 0.2333], ["N", 0.5, 0.3333, 0.2333], ["N", 0.6667, 0.6667, 0.2333], ["N", 0.8333, 1.0, 0.2333], ["N", 0.6667, 0.1667, 0.2333], ["N", 0.8333, 0.5, 0.2333], ["N", 0.0, 0.8333, 0.2333], ["N", 1.0, 0.3333, 0.2333], ["H", 0.3333, 1.0, 0.2549], ["H", 0.1667, 0.1667, 0.2549], ["H", 0.3333, 0.5, 0.2549], ["H", 0.5, 0.8333, 0.2549], ["H", 0.6667, 0.6667, 0.2549], ["H", 0.6667, 0.1667, 0.2549], ["H", 0.8333, 0.5, 0.2549], ["H", 0.0, 0.8333, 0.2549], ["H", 1.0, 0.3333, 0.2549], ["O", 0.7284, 0.3108, 0.6789], ["N", 0.3073, 0.5024, 0.7098], ["N", 0.0847, 0.8135, 0.8344], ["Al", 0.8224, 0.4245, 0.9375], ["Al", 0.6979, 0.5823, 0.7459], ["N", 0.8605, 0.5667, 0.9138], ["Si", 0.1647, 0.6669, 0.9509], ["Si", 0.7446, 0.397, 0.7072], ["Si", 0.8904, 0.7503, 0.7089], ["N", 0.2345, 0.3, 0.76], ["Al", 0.4229, 0.9831, 0.861], ["N", 0.9985, 0.2989, 0.6809], ["Al", 0.8892, 0.2331, 0.7979], ["O", 0.8767, 0.1954, 0.8654], ["Al", 0.4541, 0.311, 0.6486], ["O", 0.6898, 0.904, 0.8577], ["Al", 0.0032, 0.8348, 0.9418], ["N", 0.4461, 0.2199, 0.7839], ["Si", 0.4913, 0.8603, 0.9489], ["N", 0.0302, 0.0124, 0.9558], ["N", 0.3259, 0.0809, 0.8586], ["N", 0.5036, 0.8123, 0.7841], ["Si", 0.1464, 0.7008, 0.8477], ["Si", 0.6816, 0.5208, 0.6374], ["O", 0.5288, 0.5775, 0.9592], ["Al", 0.2347, 0.8343, 0.7019], ["N", 0.737, 0.3292, 0.863], ["N", 0.8378, 0.216, 0.6322], ["Al", 0.5829, 0.7009, 0.7897], ["O", 0.6344, 0.1182, 0.7662], ["N", 0.593, 0.053, 0.8803], ["O", 0.461, 0.316, 0.6843], ["N", 0.9497, 0.1091, 0.7873], ["N", 0.1448, 0.1424, 0.6921], ["O", 0.7841, 0.2753, 0.9173], ["Al", 0.3755, 0.2003, 0.8241], ["N", 0.516, 0.5005, 0.6377], ["Al", 0.5984, 0.2493, 0.7618], ["O", 0.8716, 0.3744, 0.7219], ["Si", 0.9565, 0.1305, 0.8857], ["N", 0.5277, 0.3943, 0.8278], ["O", 0.3532, 0.1748, 0.962], ["N", 0.0664, 0.2808, 0.9053], ["N", 0.383, 0.8122, 0.7247], ["N", 0.8328, 0.012, 0.9081], ["O", 0.284, 0.8733, 0.7757], ["Al", 0.4076, 0.757, 0.8195], ["N", 0.3307, 0.3485, 0.8676], ["Al", 0.4819, 0.6237, 0.9212], ["N", 0.6717, 0.8208, 0.6361], ["N", 0.5232, 0.2333, 0.9077], ["Si", 0.0005, 0.329, 0.6455], ["Al", 0.6527, 0.9219, 0.8953], ["Al", 0.5289, 0.8732, 0.6451], ["O", 0.8901, 0.179, 0.9613], ["Al", 0.8965, 0.9122, 0.7723], ["N", 0.5061, 0.7778, 0.6817], ["Si", 0.3406, 0.6696, 0.7002], ["N", 0.0184, 0.8218, 0.8972], ["Al", 0.9276, 0.3819, 0.8557], ["Al", 0.3345, 0.482, 0.7486], ["O", 0.7222, 0.0849, 0.7057], ["Al", 0.0356, 0.4337, 0.7454], ["O", 0.831, 0.8057, 0.6828], ["Al", 0.5431, 0.4152, 0.7886], ["Al", 0.1277, 0.1206, 0.6525], ["O", 0.2095, 0.1538, 0.8092], ["N", 0.0208, 0.4894, 0.9579], ["N", 0.6669, 0.6932, 0.9137], ["Al", 0.8044, 0.6807, 0.895], ["Si", 0.1348, 0.0274, 0.7175], ["Al", 0.5126, 0.1825, 0.945], ["Al", 0.7047, 0.4544, 0.8449], ["Si", 0.3505, 0.9999, 0.6482], ["Si", 0.6894, 0.7126, 0.9495], ["N", 0.7825, 0.7865, 0.8029], ["Si", 0.6623, 0.2288, 0.8925], ["N", 0.3775, 0.6941, 0.6334], ["Al", 0.5749, 0.0011, 0.7937], ["O", 0.3014, 0.1026, 0.7315], ["Al", 0.1111, 0.9567, 0.8639], ["Al", 0.8544, 0.0159, 0.9457], ["Si", 0.0605, 0.1821, 0.758], ["N", 0.333, 0.7175, 0.9629], ["N", 0.3124, 0.1385, 0.6366], ["Al", 0.4485, 0.4848, 0.8449], ["Si", 0.8693, 0.5103, 0.7865], ["N", 0.8222, 0.6743, 0.6344], ["O", 0.8207, 0.7724, 0.7415], ["Al", 0.3423, 0.7628, 0.7611], ["N", 0.5106, 0.0177, 0.9582], ["N", 0.0726, 0.8518, 0.7094], ["Al", 0.7119, 0.0763, 0.8507], ["N", 0.2081, 0.6643, 0.8175], ["Al", 0.2719, 0.1581, 0.7681], ["O", 0.5959, 0.278, 0.7246], ["Al", 0.123, 0.4904, 0.7992], ["Si", 0.8763, 0.2287, 0.7067], ["Al", 0.1529, 0.3159, 0.7015], ["O", 0.6699, 0.3374, 0.961], ["N", 0.5235, 0.0381, 0.6357], ["N", 0.0033, 0.2551, 0.733], ["N", 0.0624, 0.0271, 0.751], ["N", 0.6683, 0.8604, 0.9603], ["Al", 0.6895, 0.2231, 0.646], ["O", 0.1749, 0.319, 0.9613], ["Si", 0.2396, 0.359, 0.896], ["Al", 0.4318, 0.1748, 0.7041], ["N", 0.2188, 0.5568, 0.7635], ["Al", 0.1443, 0.7789, 0.797], ["N", 0.7823, 0.5659, 0.7119], ["N", 0.9778, 0.9728, 0.636], ["O", 0.4706, 0.9431, 0.8269], ["O", 0.117, 0.7842, 0.9631], ["Al", 0.885, 0.7051, 0.8256], ["N", 0.9415, 0.4065, 0.7795], ["O", 0.9871, 0.6758, 0.778], ["N", 0.8521, 0.5259, 0.8209], ["N", 0.6383, 0.3532, 0.6319], ["N", 0.0404, 0.5702, 0.869], ["N", 0.8357, 0.7234, 0.9616], ["N", 0.1678, 0.6921, 0.9166], ["O", 0.3027, 0.7926, 0.8665], ["Al", 0.0698, 0.1726, 0.8249], ["N", 0.034, 0.075, 0.86], ["N", 0.7104, 0.4501, 0.7698], ["N", 0.0604, 0.4958, 0.6332], ["N", 0.5271, 0.5499, 0.7649], ["N", 0.7561, 0.654, 0.8566], ["N", 0.2223, 0.8428, 0.6356], ["Al", 0.0321, 0.3273, 0.9424], ["N", 0.2001, 0.6702, 0.6858], ["O", 0.124, 0.2784, 0.6347], ["Al", 0.3811, 0.2252, 0.8866], ["Al", 0.1988, 0.6662, 0.6474], ["O", 0.7289, 0.1144, 0.8149], ["N", 0.387, 0.0061, 0.6854], ["Al", 0.6923, 0.7656, 0.8403], ["Si", 0.8322, 0.8319, 0.648], ["N", 0.3177, 0.5304, 0.9041], ["Al", 0.5432, 0.938, 0.7039], ["Si", 0.0201, 0.6548, 0.8989], ["O", 0.2738, 0.2408, 0.9143], ["N", 0.4987, 0.6552, 0.8291], ["Al", 0.5045, 0.6541, 0.6509], ["Al", 0.3083, 0.6913, 0.8982], ["N", 0.041, 0.3371, 0.8245], ["Al", 0.2019, 0.179, 0.9482], ["N", 0.4875, 0.8034, 0.9148]]}, "structure_after_r2scan": {"lattice_angstrom": [[9.567, 5.524, 0.0], [-9.567, 5.524, 0.0], [0.0, 0.0, 47.269]], "sites_fractional": [["Ga", 0.0063, 0.4952, 0.5952], ["Ga", 0.1711, 0.8315, 0.5959], ["Ga", 0.9924, 0.9925, 0.596], ["Ga", 0.1588, 0.3246, 0.5943], ["Ga", 0.3359, 0.6675, 0.5943], ["Ga", 0.3233, 0.1558, 0.5938], ["Ga", 0.4962, 0.4982, 0.5923], ["Ga", 0.6683, 0.8313, 0.5946], ["Ga", 0.5015, 0.0041, 0.5933], ["Ga", 0.663, 0.3344, 0.5908], ["Ga", 0.8395, 0.6689, 0.5926], ["Ga", 0.8313, 0.1676, 0.5938], ["N", 0.1686, 0.6657, 0.58], ["N", 0.3338, 0.9986, 0.5795], ["N", 0.1602, 0.1595, 0.5808], ["N", 0.3282, 0.4941, 0.5812], ["N", 0.5042, 0.8368, 0.5803], ["N", 0.4907, 0.3288, 0.5797], ["N", 0.6658, 0.6634, 0.5796], ["N", 0.8309, 0.9987, 0.5805], ["N", 0.6648, 0.1687, 0.5791], ["N", 0.8369, 0.4994, 0.5807], ["N", 0.0044, 0.8333, 0.5805], ["N", 0.9998, 0.3288, 0.5788], ["Ga", 0.1667, 0.6669, 0.5393], ["Ga", 0.3332, 0.9994, 0.5387], ["Ga", 0.1652, 0.1655, 0.5392], ["Ga", 0.3317, 0.499, 0.539], ["Ga", 0.501, 0.8342, 0.539], ["Ga", 0.4979, 0.3323, 0.5383], ["Ga", 0.6668, 0.6669, 0.5385], ["Ga", 0.8333, 0.0001, 0.5393], ["Ga", 0.6666, 0.1663, 0.5382], ["Ga", 0.8353, 0.5006, 0.5389], ["Ga", 0.0017, 0.8341, 0.5392], ["Ga", 0.0001, 0.3331, 0.5385], ["N", 0.0, 0.5, 0.5251], ["N", 0.1667, 0.8333, 0.5251], ["N", 0.0, 0.0, 0.5251], ["N", 0.1667, 0.3333, 0.5251], ["N", 0.3333, 0.6667, 0.5251], ["N", 0.3333, 0.1667, 0.5251], ["N", 0.5, 0.5, 0.5251], ["N", 0.6667, 0.8333, 0.5251], ["N", 0.5, 0.0, 0.5251], ["N", 0.6667, 0.3333, 0.5251], ["N", 0.8333, 0.6667, 0.5251], ["N", 0.8333, 0.1667, 0.5251], ["Ga", 0.0, 0.5, 0.4837], ["Ga", 0.1667, 0.8333, 0.4837], ["Ga", 0.0, 0.0, 0.4837], ["Ga", 0.1667, 0.3333, 0.4837], ["Ga", 0.3333, 0.6667, 0.4837], ["Ga", 0.3333, 0.1667, 0.4837], ["Ga", 0.5, 0.5, 0.4837], ["Ga", 0.6667, 0.8333, 0.4837], ["Ga", 0.5, 0.0, 0.4837], ["Ga", 0.6667, 0.3333, 0.4837], ["Ga", 0.8333, 0.6667, 0.4837], ["Ga", 0.8333, 0.1667, 0.4837], ["N", 0.1667, 0.6667, 0.4701], ["N", 0.3333, 1.0, 0.4701], ["N", 0.1667, 0.1667, 0.4701], ["N", 0.3333, 0.5, 0.4701], ["N", 0.5, 0.8333, 0.4701], ["N", 0.5, 0.3333, 0.4701], ["N", 0.6667, 0.6667, 0.4701], ["N", 0.8333, 1.0, 0.4701], ["N", 0.6667, 0.1667, 0.4701], ["N", 0.8333, 0.5, 0.4701], ["N", 0.0, 0.8333, 0.4701], ["N", 1.0, 0.3333, 0.4701], ["Ga", 0.1667, 0.6667, 0.4287], ["Ga", 0.3333, 1.0, 0.4287], ["Ga", 0.1667, 0.1667, 0.4287], ["Ga", 0.3333, 0.5, 0.4287], ["Ga", 0.5, 0.8333, 0.4287], ["Ga", 0.5, 0.3333, 0.4287], ["Ga", 0.6667, 0.6667, 0.4287], ["Ga", 0.8333, 1.0, 0.4287], ["Ga", 0.6667, 0.1667, 0.4287], ["Ga", 0.8333, 0.5, 0.4287], ["Ga", 0.0, 0.8333, 0.4287], ["Ga", 1.0, 0.3333, 0.4287], ["N", 0.0, 0.5, 0.4152], ["N", 0.1667, 0.8333, 0.4152], ["N", 0.0, 0.0, 0.4152], ["N", 0.1667, 0.3333, 0.4152], ["N", 0.3333, 0.6667, 0.4152], ["N", 0.3333, 0.1667, 0.4152], ["N", 0.5, 0.5, 0.4152], ["N", 0.6667, 0.8333, 0.4152], ["N", 0.5, 0.0, 0.4152], ["N", 0.6667, 0.3333, 0.4152], ["N", 0.8333, 0.6667, 0.4152], ["N", 0.8333, 0.1667, 0.4152], ["Ga", 0.0, 0.5, 0.3738], ["Ga", 0.1667, 0.8333, 0.3738], ["Ga", 0.0, 0.0, 0.3738], ["Ga", 0.1667, 0.3333, 0.3738], ["Ga", 0.3333, 0.6667, 0.3738], ["Ga", 0.3333, 0.1667, 0.3738], ["Ga", 0.5, 0.5, 0.3738], ["Ga", 0.6667, 0.8333, 0.3738], ["Ga", 0.5, 0.0, 0.3738], ["Ga", 0.6667, 0.3333, 0.3738], ["Ga", 0.8333, 0.6667, 0.3738], ["Ga", 0.8333, 0.1667, 0.3738], ["N", 0.1667, 0.6667, 0.3603], ["N", 0.3333, 1.0, 0.3603], ["N", 0.1667, 0.1667, 0.3603], ["N", 0.3333, 0.5, 0.3603], ["N", 0.5, 0.8333, 0.3603], ["N", 0.5, 0.3333, 0.3603], ["N", 0.6667, 0.6667, 0.3603], ["N", 0.8333, 1.0, 0.3603], ["N", 0.6667, 0.1667, 0.3603], ["N", 0.8333, 0.5, 0.3603], ["N", 0.0, 0.8333, 0.3603], ["N", 1.0, 0.3333, 0.3603], ["H", 0.3333, 1.0, 0.3387], ["H", 0.1667, 0.1667, 0.3387], ["H", 0.3333, 0.5, 0.3387], ["H", 0.5, 0.8333, 0.3387], ["H", 0.6667, 0.6667, 0.3387], ["H", 0.6667, 0.1667, 0.3387], ["H", 0.8333, 0.5, 0.3387], ["H", 0.0, 0.8333, 0.3387], ["H", 1.0, 0.3333, 0.3387], ["Ga", 0.9987, 0.4949, 0.9992], ["Ga", 0.1632, 0.8302, 0.0018], ["Ga", 0.0048, 0.9994, 0.9976], ["Ga", 0.1689, 0.3343, 0.0008], ["Ga", 0.3338, 0.6726, 0.001], ["Ga", 0.3382, 0.168, 0.0016], ["Ga", 0.5012, 0.5099, 0.9988], ["Ga", 0.6671, 0.8396, 0.001], ["Ga", 0.5023, 0.0041, 0.9982], ["Ga", 0.6696, 0.3386, 0.0002], ["Ga", 0.8351, 0.6757, 0.9994], ["Ga", 0.8384, 0.1688, 1.0], ["N", 0.162, 0.6632, 0.0145], ["N", 0.3335, 0.9986, 0.0134], ["N", 0.1696, 0.1672, 0.0132], ["N", 0.3337, 0.5031, 0.013], ["N", 0.5015, 0.8391, 0.0145], ["N", 0.5026, 0.3411, 0.0127], ["N", 0.6656, 0.6703, 0.0141], ["N", 0.8396, 0.0029, 0.0131], ["N", 0.6709, 0.1706, 0.0129], ["N", 0.8363, 0.5056, 0.0123], ["N", 0.0023, 0.8377, 0.0145], ["N", 0.0025, 0.3335, 0.0141], ["Ga", 0.1656, 0.6657, 0.0553], ["Ga", 0.3337, 0.9992, 0.0549], ["Ga", 0.1661, 0.1658, 0.0547], ["Ga", 0.3338, 0.5005, 0.0547], ["Ga", 0.5004, 0.8346, 0.0551], ["Ga", 0.5008, 0.3354, 0.0547], ["Ga", 0.6665, 0.667, 0.0549], ["Ga", 0.8348, 0.0004, 0.0546], ["Ga", 0.6671, 0.1666, 0.0545], ["Ga", 0.8343, 0.5014, 0.0543], ["Ga", 1.0, 0.8343, 0.0551], ["Ga", 0.0002, 0.3335, 0.0551], ["N", 0.0, 0.5, 0.0685], ["N", 0.1667, 0.8333, 0.0685], ["N", 0.0, 0.0, 0.0685], ["N", 0.1667, 0.3333, 0.0685], ["N", 0.3333, 0.6667, 0.0685], ["N", 0.3333, 0.1667, 0.0685], ["N", 0.5, 0.5, 0.0685], ["N", 0.6667, 0.8333, 0.0685], ["N", 0.5, 0.0, 0.0685], ["N", 0.6667, 0.3333, 0.0685], ["N", 0.8333, 0.6667, 0.0685], ["N", 0.8333, 0.1667, 0.0685], ["Ga", 0.0, 0.5, 0.1099], ["Ga", 0.1667, 0.8333, 0.1099], ["Ga", 0.0, 0.0, 0.1099], ["Ga", 0.1667, 0.3333, 0.1099], ["Ga", 0.3333, 0.6667, 0.1099], ["Ga", 0.3333, 0.1667, 0.1099], ["Ga", 0.5, 0.5, 0.1099], ["Ga", 0.6667, 0.8333, 0.1099], ["Ga", 0.5, 0.0, 0.1099], ["Ga", 0.6667, 0.3333, 0.1099], ["Ga", 0.8333, 0.6667, 0.1099], ["Ga", 0.8333, 0.1667, 0.1099], ["N", 0.1667, 0.6667, 0.1234], ["N", 0.3333, 1.0, 0.1234], ["N", 0.1667, 0.1667, 0.1234], ["N", 0.3333, 0.5, 0.1234], ["N", 0.5, 0.8333, 0.1234], ["N", 0.5, 0.3333, 0.1234], ["N", 0.6667, 0.6667, 0.1234], ["N", 0.8333, 1.0, 0.1234], ["N", 0.6667, 0.1667, 0.1234], ["N", 0.8333, 0.5, 0.1234], ["N", 0.0, 0.8333, 0.1234], ["N", 1.0, 0.3333, 0.1234], ["Ga", 0.1667, 0.6667, 0.1648], ["Ga", 0.3333, 1.0, 0.1648], ["Ga", 0.1667, 0.1667, 0.1648], ["Ga", 0.3333, 0.5, 0.1648], ["Ga", 0.5, 0.8333, 0.1648], ["Ga", 0.5, 0.3333, 0.1648], ["Ga", 0.6667, 0.6667, 0.1648], ["Ga", 0.8333, 1.0, 0.1648], ["Ga", 0.6667, 0.1667, 0.1648], ["Ga", 0.8333, 0.5, 0.1648], ["Ga", 0.0, 0.8333, 0.1648], ["Ga", 1.0, 0.3333, 0.1648], ["N", 0.0, 0.5, 0.1784], ["N", 0.1667, 0.8333, 0.1784], ["N", 0.0, 0.0, 0.1784], ["N", 0.1667, 0.3333, 0.1784], ["N", 0.3333, 0.6667, 0.1784], ["N", 0.3333, 0.1667, 0.1784], ["N", 0.5, 0.5, 0.1784], ["N", 0.6667, 0.8333, 0.1784], ["N", 0.5, 0.0, 0.1784], ["N", 0.6667, 0.3333, 0.1784], ["N", 0.8333, 0.6667, 0.1784], ["N", 0.8333, 0.1667, 0.1784], ["Ga", 0.0, 0.5, 0.2198], ["Ga", 0.1667, 0.8333, 0.2198], ["Ga", 0.0, 0.0, 0.2198], ["Ga", 0.1667, 0.3333, 0.2198], ["Ga", 0.3333, 0.6667, 0.2198], ["Ga", 0.3333, 0.1667, 0.2198], ["Ga", 0.5, 0.5, 0.2198], ["Ga", 0.6667, 0.8333, 0.2198], ["Ga", 0.5, 0.0, 0.2198], ["Ga", 0.6667, 0.3333, 0.2198], ["Ga", 0.8333, 0.6667, 0.2198], ["Ga", 0.8333, 0.1667, 0.2198], ["N", 0.1667, 0.6667, 0.2333], ["N", 0.3333, 1.0, 0.2333], ["N", 0.1667, 0.1667, 0.2333], ["N", 0.3333, 0.5, 0.2333], ["N", 0.5, 0.8333, 0.2333], ["N", 0.5, 0.3333, 0.2333], ["N", 0.6667, 0.6667, 0.2333], ["N", 0.8333, 1.0, 0.2333], ["N", 0.6667, 0.1667, 0.2333], ["N", 0.8333, 0.5, 0.2333], ["N", 0.0, 0.8333, 0.2333], ["N", 1.0, 0.3333, 0.2333], ["H", 0.3333, 1.0, 0.2549], ["H", 0.1667, 0.1667, 0.2549], ["H", 0.3333, 0.5, 0.2549], ["H", 0.5, 0.8333, 0.2549], ["H", 0.6667, 0.6667, 0.2549], ["H", 0.6667, 0.1667, 0.2549], ["H", 0.8333, 0.5, 0.2549], ["H", 0.0, 0.8333, 0.2549], ["H", 1.0, 0.3333, 0.2549], ["O", 0.7221, 0.2963, 0.6794], ["N", 0.2956, 0.491, 0.7102], ["N", 0.0713, 0.8017, 0.8338], ["Al", 0.8122, 0.4144, 0.937], ["Al", 0.6852, 0.5696, 0.7457], ["N", 0.8515, 0.5585, 0.914], ["Si", 0.1565, 0.6597, 0.9506], ["Si", 0.7324, 0.3839, 0.7073], ["Si", 0.8788, 0.7387, 0.709], ["N", 0.2236, 0.2884, 0.7605], ["Al", 0.4099, 0.9716, 0.8609], ["N", 0.9904, 0.2912, 0.681], ["Al", 0.879, 0.2221, 0.7987], ["O", 0.8625, 0.182, 0.8652], ["Al", 0.4475, 0.3036, 0.6485], ["O", 0.6754, 0.8929, 0.8574], ["Al", 0.9952, 0.8282, 0.9412], ["N", 0.4348, 0.2065, 0.7841], ["Si", 0.484, 0.8526, 0.9485], ["N", 0.0235, 0.0068, 0.9554], ["N", 0.3125, 0.0687, 0.8583], ["N", 0.4898, 0.7986, 0.7843], ["Si", 0.1332, 0.6899, 0.8474], ["Si", 0.6758, 0.5145, 0.6384], ["O", 0.5211, 0.5714, 0.9593], ["Al", 0.2259, 0.8269, 0.7015], ["N", 0.7271, 0.3193, 0.8625], ["N", 0.8316, 0.2103, 0.632], ["Al", 0.5704, 0.6882, 0.7899], ["O", 0.612, 0.0957, 0.7645], ["N", 0.5806, 0.0434, 0.8799], ["O", 0.4571, 0.3077, 0.684], ["N", 0.9389, 0.0986, 0.7877], ["N", 0.1359, 0.1336, 0.6922], ["O", 0.7702, 0.2646, 0.9169], ["Al", 0.3638, 0.1877, 0.8238], ["N", 0.5104, 0.4946, 0.6375], ["Al", 0.5839, 0.2331, 0.7614], ["O", 0.8608, 0.3634, 0.7223], ["Si", 0.9446, 0.1201, 0.8855], ["N", 0.5154, 0.3815, 0.8278], ["O", 0.3469, 0.1697, 0.9617], ["N", 0.0548, 0.2727, 0.9049], ["N", 0.3772, 0.802, 0.7249], ["N", 0.8212, 0.002, 0.9079], ["O", 0.2707, 0.8605, 0.7755], ["Al", 0.3951, 0.7449, 0.8198], ["N", 0.315, 0.3358, 0.8668], ["Al", 0.4722, 0.6141, 0.921], ["N", 0.6651, 0.8161, 0.6363], ["N", 0.5108, 0.2241, 0.907], ["Si", 0.9938, 0.3226, 0.6457], ["Al", 0.6417, 0.9146, 0.8948], ["Al", 0.5214, 0.8676, 0.6462], ["O", 0.8833, 0.1727, 0.9611], ["Al", 0.8842, 0.9017, 0.7726], ["N", 0.5006, 0.7656, 0.6824], ["Si", 0.3308, 0.6583, 0.7004], ["N", 0.0074, 0.8117, 0.897], ["Al", 0.9175, 0.3696, 0.8561], ["Al", 0.3225, 0.4702, 0.7492], ["O", 0.7189, 0.0699, 0.7066], ["Al", 0.0234, 0.4222, 0.7459], ["O", 0.8206, 0.7969, 0.683], ["Al", 0.5324, 0.4022, 0.7886], ["Al", 0.1203, 0.1143, 0.6527], ["O", 0.1975, 0.1408, 0.8093], ["N", 0.0133, 0.4821, 0.9575], ["N", 0.6564, 0.6822, 0.9137], ["Al", 0.7934, 0.6701, 0.8949], ["Si", 0.1227, 0.0158, 0.7176], ["Al", 0.5044, 0.1752, 0.9445], ["Al", 0.6933, 0.4447, 0.8447], ["Si", 0.3382, 0.9924, 0.6481], ["Si", 0.6811, 0.706, 0.9492], ["N", 0.77, 0.7757, 0.8029], ["Si", 0.6502, 0.2194, 0.8919], ["N", 0.3722, 0.6893, 0.6336], ["Al", 0.5598, 0.9875, 0.7933], ["O", 0.289, 0.0917, 0.7318], ["Al", 0.0986, 0.9461, 0.8636], ["Al", 0.8461, 0.009, 0.9453], ["Si", 0.0498, 0.1716, 0.7583], ["N", 0.3253, 0.7104, 0.9625], ["N", 0.3044, 0.1328, 0.6359], ["Al", 0.4372, 0.4731, 0.8449], ["Si", 0.8564, 0.4976, 0.786], ["N", 0.8143, 0.669, 0.6341], ["O", 0.8079, 0.7601, 0.7414], ["Al", 0.3294, 0.7502, 0.7613], ["N", 0.5031, 0.0106, 0.9576], ["N", 0.0608, 0.8399, 0.7095], ["Al", 0.6974, 0.0653, 0.85], ["N", 0.1954, 0.6533, 0.8174], ["Al", 0.261, 0.1466, 0.7684], ["O", 0.5831, 0.2641, 0.7242], ["Al", 0.1099, 0.4791, 0.7995], ["Si", 0.8683, 0.2203, 0.7067], ["Al", 0.1426, 0.3055, 0.7019], ["O", 0.6618, 0.3293, 0.9608], ["N", 0.5145, 0.0312, 0.636], ["N", 0.9948, 0.2458, 0.7329], ["N", 0.0483, 0.0157, 0.7508], ["N", 0.6593, 0.8539, 0.96], ["Al", 0.682, 0.2145, 0.6461], ["O", 0.1684, 0.313, 0.9611], ["Si", 0.2283, 0.3495, 0.8956], ["Al", 0.4173, 0.1629, 0.7039], ["N", 0.2057, 0.5451, 0.7636], ["Al", 0.1298, 0.7653, 0.7964], ["N", 0.7684, 0.5534, 0.7112], ["N", 0.9711, 0.9664, 0.636], ["O", 0.4586, 0.9316, 0.8269], ["O", 0.109, 0.7771, 0.9628], ["Al", 0.8714, 0.695, 0.8257], ["N", 0.9286, 0.3923, 0.7798], ["O", 0.9767, 0.66, 0.7765], ["N", 0.8375, 0.5174, 0.82], ["N", 0.6336, 0.3477, 0.6321], ["N", 0.0273, 0.56, 0.8689], ["N", 0.8285, 0.7203, 0.9614], ["N", 0.159, 0.6845, 0.9163], ["O", 0.2898, 0.7813, 0.8663], ["Al", 0.0611, 0.164, 0.8252], ["N", 0.022, 0.0642, 0.86], ["N", 0.6972, 0.4351, 0.769], ["N", 0.0562, 0.4893, 0.633], ["N", 0.5157, 0.5376, 0.7651], ["N", 0.7429, 0.6423, 0.8567], ["N", 0.214, 0.8355, 0.6348], ["Al", 0.0258, 0.3206, 0.9422], ["N", 0.194, 0.6635, 0.6855], ["O", 0.117, 0.2716, 0.6347], ["Al", 0.3672, 0.2139, 0.886], ["Al", 0.1929, 0.6607, 0.6472], ["O", 0.7144, 0.1045, 0.8141], ["N", 0.3621, 0.9972, 0.6845], ["Al", 0.6789, 0.754, 0.8405], ["Si", 0.8249, 0.8258, 0.6482], ["N", 0.3083, 0.5215, 0.9037], ["Al", 0.5492, 0.9164, 0.7072], ["Si", 0.0102, 0.646, 0.8989], ["O", 0.2626, 0.2324, 0.914], ["N", 0.4862, 0.6426, 0.829], ["Al", 0.4991, 0.6481, 0.651], ["Al", 0.2983, 0.682, 0.898], ["N", 0.0299, 0.3272, 0.8251], ["Al", 0.1953, 0.1731, 0.9481], ["N", 0.478, 0.7942, 0.9144]]}, "definitions": "The barrier for holes is the channel's valence edge less the insulator's, and that for electrons is the insulator's conduction edge less the channel's. By our own rule, the glass's valence edge passes over one filled level for every 20 anions, which in oxides usually puts it 0.2 to 0.7 eV under the highest, and with nitrogen can put it further. Its conduction edge passes over up to as many empty levels that are spread over fewer than ten atoms.", "run_times": ["r²SCAN and HSE06 on the channel's crystal (4 atoms): 11 s on 16 vCPUs (Intel Xeon).", "melt, quench and vibrations of the glass with PET-MAD, 6 runs (133 atoms): 2,437 to 2,670 s each on 4 vCPUs (AMD EPYC).", "r²SCAN relaxation of the glass in the DFT code, 6 runs (133 atoms): 77 to 305 s each on 16 vCPUs (AMD EPYC, Intel Xeon).", "levels of the glass in the DFT code, once with HSE06 and twice with dielectric-dependent PBE0, 6 runs (133 atoms): 147 to 272 s each on 16 vCPUs (AMD EPYC, Intel Xeon).", "melt and quench of the insulator on the channel with PET-MAD, 10 runs (317 atoms): 790 to 1,867 s each on 16 vCPUs (AMD EPYC, Intel Xeon).", "r²SCAN relaxation of the stack in the DFT code, 10 runs (407 atoms): 288 to 998 s each on 16 vCPUs (AMD EPYC, Intel Xeon)."]}